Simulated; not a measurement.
{"formula": "Y3RhGa5", "space_group": "P-62m", "property": "relaxed structure and formation energy", "method": {"name": "r²SCAN", "program": "dft", "known_error": "On alloys and other crystals with few anions or none in our tests, it missed measured formation enthalpies by 0.05 eV per atom and volumes by 1.5% on average. Its competing phases and elements may have used any of our builds. Put on one zero, their energies agreed within 0.13 meV per atom in nine of ten, but about one magnetic run in fifty ended in another state."}, "notes": ["A learned potential took the relaxation's first steps, and DFT finished it. No distortion of lower symmetry was looked for, except any that an order of spins or orbitals brings, so the crystal may be unstable against one.", "The hull is built from a list of measured and predicted phases of these elements, in the same method. Most of those were relaxed by a learned potential and then loosely by DFT, which in a few left the potential's cell as it was.", "In our tests the cohesive energies of 22 transition metals missed by 0.4 eV per atom on average, and a compound carries its elements' errors in proportion.", "The states at the Fermi level are averaged over about 0.1 eV.", "A label such as Ga1 counts that element's sites, in the structure's order.", "The formation energy is relative to hcp Y (ferromagnetic in r²SCAN, unlike the real metal; the moments lower that metal by about 40 meV per Y atom), fcc Rh and α-Ga.", "Our list of phases has no other structure of this formula, so none was compared."], "values": {"formation_energy_eV_per_atom": -0.841, "energy_above_hull_meV_per_atom": 0, "cohesive_energy_eV_per_atom": 4.4, "band_gap_eV": 0.0, "states_at_fermi_level_per_eV_per_atom": 0.29, "unenhanced_sommerfeld_coefficient_mJ_per_K2_per_mol_of_atoms": 0.67, "density_g_per_cm3": 6.75, "volume_Å3_per_atom": 19.62, "magnetic_order": "none", "dimensions_of_bonding": 3, "is_polar": false, "nearest_neighbours_Å": {"Rh–Ga": 2.69, "Ga–Ga": 2.7, "Y–Rh": 2.84}, "neighbours": {"Y": "1 Rh at 2.84 Å, 10 Ga (4 at 2.99, 2 at 3.25 and 4 at 3.27 Å) and 4 Y at 3.60 Å", "Rh": "6 Ga at 2.69 Å and 3 Y at 2.84 Å", "Ga1": "3 Ga at 2.70 Å and 6 Y at 2.99 Å", "Ga2": "2 Rh at 2.69 Å, 4 Ga (2 at 2.70 and 2 at 2.80 Å) and 6 Y (2 at 3.25 and 4 at 3.27 Å)"}, "lowest_mixture_of_other_formulas": [{"formula": "YGa2", "space_group": "P6/mmm", "share_of_atoms": 0.667, "formation_energy_eV_per_atom": -0.773, "structure_is_from": "the Materials Project"}, {"formula": "YRhGa", "space_group": "Pnma", "share_of_atoms": 0.333, "formation_energy_eV_per_atom": -0.943, "structure_is_from": "the Materials Project"}], "energy_above_that_mixture_meV_per_atom": -11}, "structure": {"cell": {"a": 6.894, "c": 4.29}, "sites": [["Y", "3f", 0.4118, 0, 0], ["Rh", "1a", 0, 0, 0], ["Ga", "2d", "1/3", "2/3", 0.5], ["Ga", "3g", 0.7651, 0, 0.5]], "relaxed_in": "r²SCAN", "before_relaxation": {"source": "a guess, made by putting other elements into another crystal's structure, and relaxing or resizing it with learned potentials", "space_group": "P-62m", "cell": {"a": 6.902, "c": 4.26}, "sites": [["Y", "3f", 0.4129, 0, 0], ["Rh", "1a", 0, 0, 0], ["Ga", "2d", "1/3", "2/3", 0.5], ["Ga", "3g", 0.768, 0, 0.5]]}}, "notes_on_the_results": {"notes": ["The relaxed crystal is itself among the listed phases, one built by analogy with a form of Lu₃CoGa₅.", "No lower state came from starting with parallel spins."]}, "run_times": {"relaxation_and_ground_state": ["The learned potential PET-MAD, first guess at the structure, which DFT may not use (9 atoms): 15 s on 4 vCPUs (AMD EPYC).", "r²SCAN single point, 5 runs (9 atoms): from 8 s (200 k-points, light settings) to 16 s (588 k-points) on 4 vCPUs (AMD EPYC), summing to 65 s.", "r²SCAN relaxation (9 atoms, 324 k-points, 5 steps): 23 s on 4 vCPUs (AMD EPYC).", "r²SCAN single point with band energies (9 atoms, 324 k-points, bands at 130 k-points): 12 s on 16 vCPUs (AMD EPYC).", "Together these used 10 vCPU-minutes."]}}